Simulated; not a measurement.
{"formula": "BaSrMnS3", "space_group": "Pnma", "property": "lattice thermal conductivity", "of": {"temperature_K": 300}, "method": {"name": "the phonons' Boltzmann equation with three-phonon, four-phonon and isotope scattering but none by spins, and wave-like tunnelling between branches, on forces from r²SCAN+rVV10", "program": "The DFT code, phono3py 4.13 and FourPhonon 1.3, with our own scripts for the force constants", "known_error": "In our test of r²SCAN near 300 K on 44 crystals that are bonded in three dimensions, it lay typically 13% above single crystals' measured values and 50% above polycrystals', and one in ten was off by a factor of 2. None of those was a metal or a magnet, or held hydrogen."}, "notes": ["Ba and Sr are ordered here on sites with like surroundings, over which a real sample may mix them at random. The conductivity is the ordered model's. Scattering by disorder is left out, so the disordered alloy's may be several times lower, above all where it mixes unlike masses.", "The conductivity is a mean over directions, for the perfect lattice as it is at 0 K, whether or not that survives to this temperature.", "The force constants were fitted to the forces in 30 randomly displaced supercells, with Born charges found by perturbation theory with PBEsol+U, on the crystal as relaxed in that, with a U of 3.9 eV on Mn.", "The strongest bonds set the cubic forces' share, which says little of a loosely held atom.", "The carriers' medians are weighted by the heat that each mode carries, and that of the free path needn't be the product of the other two. These medians follow whichever modes still carry the heat, so more scattering can raise them.", "The carriers' speed along a direction is only its part that way, and the figures that name no direction are of the mean.", "Branches are counted from the lowest at each wavevector.", "The phonons' mesh has 273 wavevectors, and a listed mode's share of the heat is that of all its equivalent wavevectors together. The modes nearest Γ also stand for the longer waves that the mesh misses, so their shares, and those of the lowest frequencies, depend on the mesh.", "Tunnelling between branches is in the conductivity, and is left out of the shares of the heat and of the medians.", "An element's sites are numbered in the order in which the structure lists them.", "The heat capacity and the diffusivity too are the vibrations' alone.", "Wavevectors q are in the reciprocal axes of the conventional cell.", "The remaining notes are on the crystal's structure and ground state.", "Without a U, the gap in r²SCAN+rVV10 of a compound with moments on an open d shell can be several times too narrow.", "r²SCAN+rVV10 can choose the wrong magnetic order, or give one to a crystal that really has none."], "values": {"conductivity_W_per_m_K": 1.8, "conductivity_by_axis_W_per_m_K": {"a": 1.4, "b": 2.8, "c": 1.4}, "isotopically_pure_conductivity_W_per_m_K": 1.8, "conductivity_in_100_nm_grains_W_per_m_K": 1.4, "conductivity_by_axis_within_one_100_nm_grain_W_per_m_K": {"a": 1.1, "b": 2.2, "c": 0.97}, "frequency_below_which_heat_is_carried_in_100_nm_grains_cm-1": {"50%": 56, "90%": 127}, "percent_of_heat_by_the_lowest_three_branches_in_100_nm_grains": 41, "lattice_thermal_diffusivity_mm2_per_s": 1.2, "isochoric_heat_capacity_MJ_per_m3_K": 1.54, "heat_carriers": {"median_free_path_nm": 18, "median_speed_km_per_s": 2.3, "median_lifetime_ps": 8.5, "percent_of_heat_capacity_that_carries_half_the_heat": 0.99}, "heat_carriers_along_the_best_direction": {"median_speed_km_per_s": 1.8, "median_lifetime_ps": 6.4, "percent_of_heat_capacity_that_carries_half_the_heat": 1.0}, "heat_carriers_along_the_worst_direction": {"median_speed_km_per_s": 1.7, "median_lifetime_ps": 7.4, "percent_of_heat_capacity_that_carries_half_the_heat": 0.53}, "frequency_below_which_heat_is_carried_cm-1": {"50%": 48, "90%": 116}, "percent_of_heat_by_frequency_cm-1": {"0 to 20": 11, "20 to 40": 31, "40 to 60": 21, "60 to 80": 15, "80 to 100": 8, "100 to 120": 5, "120 to 140": 4, "over 140": 5}, "percent_of_heat_by_branch": {"1": 17, "2": 17, "3": 15, "4": 7, "5": 10, "6": 3, "7 to 72": 31}, "modes_that_carry_the_most_heat": [{"branch": 3, "at": "q = (0, 1/13, 0)", "equivalent_wavevectors": 2, "frequency_cm-1": 28, "speed_km_per_s": 4.7, "lifetime_ps": 38, "percent_of_heat": 4.5}, {"branch": 5, "at": "q = (1/7, 1/13, 1/3)", "equivalent_wavevectors": 8, "frequency_cm-1": 49, "speed_km_per_s": 4.2, "lifetime_ps": 10, "percent_of_heat": 3.3}, {"branch": 4, "at": "q = (1/7, 0, 1/3)", "equivalent_wavevectors": 4, "frequency_cm-1": 39, "speed_km_per_s": 4.0, "lifetime_ps": 18, "percent_of_heat": 2.9}, {"branch": 5, "at": "q = (0, 1/13, 1/3)", "equivalent_wavevectors": 4, "frequency_cm-1": 42, "speed_km_per_s": 4.2, "lifetime_ps": 16, "percent_of_heat": 2.9}, {"branch": 3, "at": "q = (1/7, 1/13, 0)", "equivalent_wavevectors": 4, "frequency_cm-1": 39, "speed_km_per_s": 4.5, "lifetime_ps": 11, "percent_of_heat": 2.0}, {"branch": 2, "at": "q = (0, 0, 1/3)", "equivalent_wavevectors": 2, "frequency_cm-1": 19, "speed_km_per_s": 2.7, "lifetime_ps": 38, "percent_of_heat": 1.9}, {"branch": 1, "at": "q = (1/7, 0, 0)", "equivalent_wavevectors": 2, "frequency_cm-1": 15, "speed_km_per_s": 2.6, "lifetime_ps": 58, "percent_of_heat": 1.9}, {"branch": 3, "at": "q = (0, 0, 1/3)", "equivalent_wavevectors": 2, "frequency_cm-1": 30, "speed_km_per_s": 3.8, "lifetime_ps": 19, "percent_of_heat": 1.8}], "heat_capacity_weighted_anharmonic_linewidth_percent_of_frequency": 1.8, "cubic_forces_at_classical_thermal_displacements_percent_of_harmonic": 19, "four_phonon_percent_of_heat_carrying_phonons_scattering": 7, "tunnelling_percent_of_conductivity": 9}, "structure": {"cell": {"a": 8.711, "b": 4.268, "c": 16.309}, "sites": [["Ba", "4c", 0.0788, 0.25, 0.208], ["Sr", "4c", 0.2482, 0.25, 0.9559], ["Mn", "4c", 0.1234, 0.25, 0.6298], ["S", "4c", 0.1847, 0.25, 0.7741], ["S", "4c", 0.3671, 0.25, 0.5629], ["S", "4c", 0.4999, 0.25, 0.0978]], "relaxed_in": "r²SCAN+rVV10", "starting_structure": "a calculated one from the Open Quantum Materials Database"}, "ground_state": {"method": "r²SCAN+rVV10", "program": "dft", "energy_above_hull_meV_per_atom": 29, "magnetic_order": "antiferromagnetic"}, "notes_on_the_results": {"notes": ["The forces are those of the antiferromagnetic state that was calculated, at 0 K. Its spins then have less symmetry than the crystal, so the fit averages the force constants over their domains, and misses the harmonic forces by 0.3%. Heat that the spins carry is left out, and so is their scattering of phonons. That scattering would lower the lattice's part, above all where the spins are disordered. In our test at 300 K, MnF₂, MnO and MnTe, and NiO and Fe₂O₃ with a U, came out at 0.7 to 1.4 times their measured conductivities, but Cr₂O₃ at 3.4 times.", "The conductivity would be 8% higher without four-phonon scattering, and 1% lower in the relaxation-time approximation.", "Our own correction for the longest sound waves, which phono3py's mesh samples poorly, gives 13% of the conductivity.", "The grains' walls are taken to scatter every phonon. The conductivity in grains includes 0.17 W/(m K) of tunnelling, which was calculated again with the walls' scattering added to the modes' widths. The values by axis within one grain include tunnelling.", "Tunnelling isn't calculated again for the mean values without four-phonon scattering and with one isotope of each element, but is held at 0.17 W/(m K).", "By the fitted force constants, the lowest optical mode at Γ is 39 cm⁻¹, moving the atoms mostly along a, with 62% of its kinetic energy on Ba, 15% on S (12% on S1) and 15% on Sr; and the lowest mode of the waves that double the cell, at q = (0, 0, 1/2), is 26 cm⁻¹, moving the atoms mostly along a, with 43% of its kinetic energy on Ba, 23% on S, 22% on Sr and 12% on Mn. Under 40 cm⁻¹ the fit can be off by tens of cm⁻¹, and can hide a weak instability. A mode can be low because its atoms are heavy, so these shares needn't show which atom is held most loosely.", "A separate calculation of its harmonic spectrum, by frozen waves, found no imaginary mode at its own wavevectors."]}, "run_times": {"this_property": ["Drawing of randomly displaced supercells: 3 s on 4 vCPUs (AMD EPYC).", "r²SCAN+rVV10 single point, 32 runs (spin-polarised): from 61 s (144 atoms, 2 k-points) to 6.2 min (144 atoms, 2×2×2 k-mesh) on 16 vCPUs, summing to 76 min.", "r²SCAN+rVV10 single point, 2 runs (240 atoms, 2×2×2 k-mesh, spin-polarised): 5.6 min each on 32 vCPUs (Intel Xeon).", "PBEsol+U single point, 2 runs (48 atoms, spin-polarised): 12 s (8 k-points) and 42 s (36 k-points) on 16 vCPUs (Intel Xeon).", "PBEsol+U relaxation (48 atoms, 8 k-points, spin-polarised, 6 steps): 30 s on 16 vCPUs (Intel Xeon).", "PBEsol+U single point with band energies, 2 runs (48 atoms, 36 k-points, spin-polarised): 51 s (bands at 5 k-points) and 96 s (bands at 34 k-points) on 16 vCPUs (Intel Xeon).", "PBEsol+U DFPT permittivity and Born charges with their ground state (48 atoms, 18 k-points, further k-points of its own for the field's response, spin-polarised): 7.3 min on 16 vCPUs (Intel Xeon).", "phono3py and FourPhonon, phonon Boltzmann transport with three-phonon scattering and randomly sampled four-phonon processes, after a fit of force constants to given forces (24 atoms, 273 three-phonon q-points): 5.0 min on 16 vCPUs (Intel Xeon).", "Together these used 31 vCPU-hours."]}}